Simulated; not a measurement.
{"formula": "MgPt3O6", "space_group": "Cmmm", "property": "Raman spectrum", "method": {"name": "harmonic modes at Γ, from force constants, Born charges and Raman tensors by perturbation theory in r²SCAN, with Placzek's formula for a powder's areas at 532 nm and 300 K, off resonance", "program": "The DFT code, with our own scripts for the modes, their symmetries and their areas", "known_error": "In our tests on 40 insulators, half of 110 measured Raman lines were met within 1.4%, and nine in ten within 7%."}, "notes": ["Strongest means of largest area. Widths aren't calculated, and a narrow line may stand taller.", "Only a few kinds of bond are examined in naming a mode's motion, so it may also stretch others.", "The values leave out spin–orbit coupling."], "caution": "Some of these results are doubtful; see the notes after them.", "values": {"lines_allowed_by_symmetry": 9, "strongest_line_cm-1": null, "strongest_line_percent_of_area": null, "strongest_line_efficiency_1e-9_per_cm_per_sr": null, "total_efficiency_1e-9_per_cm_per_sr": null, "lines": [{"frequency_cm-1": 314, "symmetry": "B1g", "area_percent_of_strongest": null, "kinetic_energy_and_motion": "O 100%"}, {"frequency_cm-1": 317, "symmetry": "B3g", "area_percent_of_strongest": null, "kinetic_energy_and_motion": "O 100%"}, {"frequency_cm-1": 383, "symmetry": "Ag", "area_percent_of_strongest": null, "kinetic_energy_and_motion": "O 100%"}, {"frequency_cm-1": 501, "symmetry": "Ag", "area_percent_of_strongest": null, "kinetic_energy_and_motion": "O 100%"}, {"frequency_cm-1": 544, "symmetry": "B3g", "area_percent_of_strongest": null, "kinetic_energy_and_motion": "O 100%; stretches Pt–O"}, {"frequency_cm-1": 558, "symmetry": "B2g", "area_percent_of_strongest": null, "kinetic_energy_and_motion": "O 100%; stretches Pt–O"}, {"frequency_cm-1": 623, "symmetry": "B1g", "area_percent_of_strongest": null, "kinetic_energy_and_motion": "O 100%; stretches Pt–O"}, {"frequency_cm-1": 708, "symmetry": "B1g", "area_percent_of_strongest": null, "kinetic_energy_and_motion": "O 100%; stretches Pt–O"}, {"frequency_cm-1": 739, "symmetry": "Ag", "area_percent_of_strongest": null, "kinetic_energy_and_motion": "O 100%; stretches Pt–O"}], "optical_modes_by_where_symmetry_allows_them": {"Raman": "3Ag + 3B1g + B2g + 2B3g", "infrared": "4B1u + 6B2u + 6B3u", "neither Raman nor infrared": "2Au"}, "mean_electronic_permittivity": 10.27}, "structure": {"cell": {"a": 7.095, "b": 9.909, "c": 3.187}, "sites": [["Mg", "2a", 0, 0, 0], ["Pt", "2b", 0.5, 0, 0], ["Pt", "4f", 0.25, 0.25, 0.5], ["O", "4j", 0, 0.1482, 0.5], ["O", "8p", 0.2129, 0.3727, 0]], "relaxed_in": "r²SCAN", "starting_structure": "a calculated one from the Materials Project"}, "ground_state": {"method": "r²SCAN", "program": "dft", "energy_above_hull_meV_per_atom": 0, "magnetic_order": "none"}, "notes_on_the_results": {"notes": ["In r²SCAN the least direct gap is only 0.56 eV, under our limit of 0.7 eV, below which a response of third order depends strongly on the gap, and may not be converged. So the lines' areas are unsettled, and nothing that rests on them counts as a value.", "By the unsettled areas, the line of largest area, at 739 cm⁻¹ and of symmetry Ag, has an efficiency of 5145 × 10⁻⁹ per cm and steradian, and 32% of the area of all the lines. Together, they have 16208 × 10⁻⁹ per cm and steradian.", "The line at 708 cm⁻¹ is 91% as strong as the strongest, so a small error could make them change places.", "In the vibration at 739 cm⁻¹, with the largest move of an atom taken as 0.1 Å, the first-order changes of length include −0.06 to +0.09 Å for Pt–O (1.97 to 2.04 Å long, and changing most at 1.97).", "For the three strongest lines by the unsettled areas, the sites with at least 15% of the kinetic energy are: O2 (100%) in the Ag line at 739 cm⁻¹; O2 (96%) in the B1g line at 708 cm⁻¹; O2 (99%) in the B3g line at 544 cm⁻¹. An element's sites are numbered in the structure's order.", "With a least direct gap of only 0.56 eV in r²SCAN, the Raman strengths are rough, and in our test a gap of 1.2 eV gave ZnO the wrong strongest line. They grow fast as a gap narrows, so any error in the gap shows in them, and a laser of 2.33 eV that is near the real gap, or above it, gives other strengths, by resonance.", "A separate calculation of its harmonic spectrum, by frozen waves, found no imaginary mode at its own wavevectors.", "The remaining notes are on the crystal's structure and ground state.", "In our tests on compounds of Rh, Ir, Pd, Pt or Au with oxygen or a halogen, so narrow a gap in r²SCAN was typically 45 to 65% narrower than HSE06's, which may itself be too wide."]}, "run_times": {"this_property": ["r²SCAN DFPT Γ-point phonons, permittivity and Born charges with their ground state (10 atoms, 336 k-points, 1,344-point k-mesh for the density and further k-points of its own for the field's response): 82 s on 16 vCPUs (AMD EPYC).", "r²SCAN DFPT Raman tensors and χ⁽²⁾ with their ground state (10 atoms, 112 k-points, 1,377-point k-mesh for the density and further k-points of its own for the field's response): 4.5 min on 16 vCPUs (AMD EPYC).", "Together these used 95 vCPU-minutes."]}}